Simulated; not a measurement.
{"formula": "V6O13", "space_group": "Fmmm", "property": "orbital make-up of the electronic states", "method": {"name": "r²SCAN+U (U = 1 eV on V), with Löwdin's projections of the states", "program": "our DFT code", "known_error": "In our tests on eleven compounds of Cr to Ni, VASP's U, which acts on other orbitals than our DFT code's, gave the d states 1 to 9 points more of the valence edge, in one made the lowest empty state another band's, and moved the d states' centre up by up to 0.4 eV and the anion's p down by up to 0.6 in the five where those were compared, while another choice of orbitals often changes a share by 10 to 60% of itself."}, "notes": ["Our DFT code projects the states on free atoms' orbitals, made orthogonal by Löwdin's method, and our own script averages over energy, so counts and shares are approximate.", "A shell's centre is the mean energy of the middle 80% of its filled states, over all its element's atoms, and its marks are the means around their 10% and 90% points. Its count includes its share of the bonds, so a formally empty shell has one too.", "What a shell has below the lowest energy that is counted, as in the 2s bands of N, O and F, is left out, so its count can be short.", "Energies are from the Fermi level, and states are counted down to −12 eV. A shell may have gaps between its marks, so its centre is a mean and needn't be a level. Weight in a distant band can pull a mark far out, and the centre too.", "The U lowers the filled states of the shell that it acts on and raises the empty ones, so these figures depend on its size.", "Densities of states are of both spins, and are converged to about 5%, except beside narrow peaks and in dips. Those at the Fermi level are averaged over about 0.1 eV, so beside a steep edge they take in its tail.", "The rest of the states lies in shells that aren't named, such as most elements' outer s, or in no orbital, as between the atoms. Most metals' empty p shells aren't projected on, so their neighbours' counts and shares take in part of that weight.", "The remaining notes are on the crystal's structure and ground state.", "A real form can lie above another if it is made at high pressure or temperature. DFT can also misrank two forms, as r²SCAN puts rutile above anatase, and hcp Co above bcc.", "r²SCAN+U can choose the wrong magnetic order, or give one to a crystal that really has none.", "A U can give moments to a compound with one d electron that really has none, as it does the metal SrVO₃, and VO₂, whose ions really pair."], "caution": "The crystal's structure or ground state is in some doubt; see the notes after the results.", "structure": {"cell": {"a": 3.681, "b": 11.822, "c": 19.855}, "sites": [["V", "8h", 0, 0.1485, 0], ["V", "16m", 0, 0.1472, 0.1819], ["O", "4a", 0, 0, 0], ["O", "8h", 0, 0.3209, 0], ["O", "8i", 0, 0, 0.1973], ["O", "16m", 0, 0.1517, 0.0993], ["O", "16m", 0, 0.1769, 0.2983]], "relaxed_in": "r²SCAN+U (U = 1 eV on V)", "starting_structure": "a calculated one from the Materials Project"}, "values": {"filled_shells": {"V 3d": {"electrons_per_atom": 2.9, "centre_eV": -4.49, "lower_mark_eV": -6.6, "upper_mark_eV": -0.6}, "O 2p": {"electrons_per_atom": 4.8, "centre_eV": -4.43, "lower_mark_eV": -6.5, "upper_mark_eV": -2.4}}, "states_at_the_fermi_level_per_eV_per_atom": 0.15, "mean_states_per_eV_per_atom_in_ranges_from_the_fermi_level": {"−1.5 to 0 eV": 0.14, "−0.3 to 0 eV": 0.21, "0 to 0.3 eV": 0.091, "0 to 1.5 eV": 0.31}, "shares_at_the_fermi_level_percent": {"V 3d": 76, "O 2p": 22, "the rest": 2}, "states_at_the_fermi_level_per_eV_per_atom_of_its_element": {"V 3d": 0.37, "O 2p": 0.05}}, "ground_state": {"method": "r²SCAN+U", "program": "our DFT code", "energy_above_hull_meV_per_atom": 14, "magnetic_order": "antiferromagnetic", "kind_of_order_is_decided_in_this_method": false}, "notes_on_the_results": {"notes": ["Within 1.5 eV of the Fermi level the density of states, per eV and atom and averaged over about 0.1 eV, is highest (0.69) at +1.30 eV. Unaveraged, it is under 0.002, as in a gap or a very light band, from about −1.71 to −1.41 eV.", "The remaining notes are on the crystal's structure and ground state.", "The crystal lies 14 meV per atom above another structure of this formula, a measured one (COD 1542187) in space group C2/m.", "The magnetic order is undecided, since the lowest states are too close to rank with confidence.", "The electrons with a U may settle in several states, and this is the lowest that a search found in this cell.", "The crystal comes out as a metal with its U, which suits insulators: a U favours moments, and an order of charges or orbitals that would open a gap can be missed."]}, "run_times": {"this_property": ["Our DFT code, r²SCAN+U single point with density of states (38 atoms, 300 k-points, 1,444-point k-mesh for the density of states, spin-polarised): 4.8 min on 16 vCPUs (AMD EPYC)."]}}